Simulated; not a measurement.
{"series": "Wet etching by HF, with 1 further water molecule: Si–OSiH₃, with F or OSiH₃ on the centre", "what_changes": "the number of OSiH₃ groups on the centre", "about": "These values are gathered from the members' own records, and the series may have further members that aren't given here. A pair of members is compared in the methods that have both. The methods disagree on it if two put it in opposite orders, each by more than any stated margin, and it's otherwise too close to tell if one is within that margin. Signs are counted likewise. A percentage is null where the mean size is within the margin. Agreement between methods doesn't show that they're right.", "quantities": [{"quantity": "the free-energy barrier at 25 °C, in kJ/mol, as the largest rise from the separate reactants, their complex or an intermediate", "methods_and_checks": ["Each cluster is a free molecule, whose name gives the bond that breaks after a dash, or as atoms 1 and 2 of its SMILES, and one step's rate isn't a film's etch rate. The functionals' values are def2-TZVPD single points by PySCF 2.15.1, in SMD water unless another continuum is named, on B3LYP-D4's structures, which a learned potential proposed, and with B3LYP-D4's vibrations. Any CCSD(T) is Psi4 1.11's DLPNO, with MP2's correction to the basis limit and ωB97M-V's solvation. The separate reactants are the cluster alone, and the etchant with its waters, each at 1 mol/L but for water, which is pure. Every method's barrier is along the path whose top is the lowest found by ωB97M-V, though it may start from a minimum beside that path, and every method's highest free energy is on that same path, which needn't be the lowest by the other methods. These calculations missed their check against measurements. ωB97M-V's barriers are 13 kJ/mol (17%) off on average for molecules in water, and order 49 of 53 clearly different pairs rightly, but its differences are about as far off as the measured ones are large. Against films' etch rates it's 27 kJ/mol (30%) off for Si, Ge and their compounds, and 44 (54%) too low for metals' oxides. It orders only 24 of 35 clear pairs of films rightly, and wrongly makes nitride faster than silica in dilute HF, and Ge slower than Si in H₂O₂."], "members": [{"member": "SiF₃–OSiH₃", "note": "Associative. Its record lists a doubt.", "ωB97M-V": 58.4, "PBE0-D3(BJ)": 66.2, "r²SCAN-D4": 55.9, "LC-ωPBE-D3(BJ)": 63.7, "CCSD(T)": 68.1, "ωB97M-V in C-PCM": 82.8}, {"member": "Si(OSiH₃)F₂–OSiH₃", "note": "Associative.", "ωB97M-V": 49.6, "PBE0-D3(BJ)": 54.7, "r²SCAN-D4": 44.6, "LC-ωPBE-D3(BJ)": 53.6, "CCSD(T)": 58.6, "ωB97M-V in C-PCM": 63.9}], "agreement": {"margin": 4.0, "all methods": {"on_each_member's_sign": {"agree": 2, "disagree": 0}, "on_each_pair's_order": {"agree": 1, "disagree": 0}}, "PBE0-D3(BJ) against ωB97M-V": {"on_each_member's_sign": {"agree": 2, "disagree": 0}, "on_each_pair's_order": {"agree": 1, "disagree": 0}, "mean_difference": 6.45, "mean_absolute_difference_as_percent_of_the_mean_size": 11.9, "mean_absolute_difference_in_changes_between_members_as_percent_of_their_mean_size": 30.7}, "r²SCAN-D4 against ωB97M-V": {"on_each_member's_sign": {"agree": 2, "disagree": 0}, "on_each_pair's_order": {"agree": 1, "disagree": 0}, "mean_difference": -3.75, "mean_absolute_difference_as_percent_of_the_mean_size": 6.9, "mean_absolute_difference_in_changes_between_members_as_percent_of_their_mean_size": 28.4}, "LC-ωPBE-D3(BJ) against ωB97M-V": {"on_each_member's_sign": {"agree": 2, "disagree": 0}, "on_each_pair's_order": {"agree": 1, "disagree": 0}, "mean_difference": 4.65, "mean_absolute_difference_as_percent_of_the_mean_size": 8.6, "mean_absolute_difference_in_changes_between_members_as_percent_of_their_mean_size": 14.8}, "CCSD(T) against ωB97M-V": {"on_each_member's_sign": {"agree": 2, "disagree": 0}, "on_each_pair's_order": {"agree": 1, "disagree": 0}, "mean_difference": 9.35, "mean_absolute_difference_as_percent_of_the_mean_size": 17.3, "mean_absolute_difference_in_changes_between_members_as_percent_of_their_mean_size": 8.0}, "ωB97M-V in C-PCM against ωB97M-V": {"on_each_member's_sign": {"agree": 2, "disagree": 0}, "on_each_pair's_order": {"agree": 1, "disagree": 0}, "mean_difference": 19.3, "mean_absolute_difference_as_percent_of_the_mean_size": 35.8, "mean_absolute_difference_in_changes_between_members_as_percent_of_their_mean_size": 114.8}}}, {"quantity": "the path's highest free energy above the separate reactants at 25 °C, in kJ/mol", "methods_and_checks": ["Each cluster is a free molecule, whose name gives the bond that breaks after a dash, or as atoms 1 and 2 of its SMILES, and one step's rate isn't a film's etch rate. The functionals' values are def2-TZVPD single points by PySCF 2.15.1, in SMD water unless another continuum is named, on B3LYP-D4's structures, which a learned potential proposed, and with B3LYP-D4's vibrations. Any CCSD(T) is Psi4 1.11's DLPNO, with MP2's correction to the basis limit and ωB97M-V's solvation. The separate reactants are the cluster alone, and the etchant with its waters, each at 1 mol/L but for water, which is pure. Every method's barrier is along the path whose top is the lowest found by ωB97M-V, though it may start from a minimum beside that path, and every method's highest free energy is on that same path, which needn't be the lowest by the other methods. These calculations missed their check against measurements. ωB97M-V's barriers are 13 kJ/mol (17%) off on average for molecules in water, and order 49 of 53 clearly different pairs rightly, but its differences are about as far off as the measured ones are large. Against films' etch rates it's 27 kJ/mol (30%) off for Si, Ge and their compounds, and 44 (54%) too low for metals' oxides. It orders only 24 of 35 clear pairs of films rightly, and wrongly makes nitride faster than silica in dilute HF, and Ge slower than Si in H₂O₂."], "members": [{"member": "SiF₃–OSiH₃", "ωB97M-V": 58.4, "PBE0-D3(BJ)": 66.2, "r²SCAN-D4": 55.9, "LC-ωPBE-D3(BJ)": 63.7, "CCSD(T)": 68.1, "ωB97M-V in C-PCM": 82.8}, {"member": "Si(OSiH₃)F₂–OSiH₃", "ωB97M-V": 49.6, "PBE0-D3(BJ)": 54.7, "r²SCAN-D4": 44.6, "LC-ωPBE-D3(BJ)": 53.6, "CCSD(T)": 58.6, "ωB97M-V in C-PCM": 63.9}], "agreement": {"margin": 4.0, "all methods": {"on_each_member's_sign": {"agree": 2, "disagree": 0}, "on_each_pair's_order": {"agree": 1, "disagree": 0}}, "PBE0-D3(BJ) against ωB97M-V": {"on_each_member's_sign": {"agree": 2, "disagree": 0}, "on_each_pair's_order": {"agree": 1, "disagree": 0}, "mean_difference": 6.45, "mean_absolute_difference_as_percent_of_the_mean_size": 11.9, "mean_absolute_difference_in_changes_between_members_as_percent_of_their_mean_size": 30.7}, "r²SCAN-D4 against ωB97M-V": {"on_each_member's_sign": {"agree": 2, "disagree": 0}, "on_each_pair's_order": {"agree": 1, "disagree": 0}, "mean_difference": -3.75, "mean_absolute_difference_as_percent_of_the_mean_size": 6.9, "mean_absolute_difference_in_changes_between_members_as_percent_of_their_mean_size": 28.4}, "LC-ωPBE-D3(BJ) against ωB97M-V": {"on_each_member's_sign": {"agree": 2, "disagree": 0}, "on_each_pair's_order": {"agree": 1, "disagree": 0}, "mean_difference": 4.65, "mean_absolute_difference_as_percent_of_the_mean_size": 8.6, "mean_absolute_difference_in_changes_between_members_as_percent_of_their_mean_size": 14.8}, "CCSD(T) against ωB97M-V": {"on_each_member's_sign": {"agree": 2, "disagree": 0}, "on_each_pair's_order": {"agree": 1, "disagree": 0}, "mean_difference": 9.35, "mean_absolute_difference_as_percent_of_the_mean_size": 17.3, "mean_absolute_difference_in_changes_between_members_as_percent_of_their_mean_size": 8.0}, "ωB97M-V in C-PCM against ωB97M-V": {"on_each_member's_sign": {"agree": 2, "disagree": 0}, "on_each_pair's_order": {"agree": 1, "disagree": 0}, "mean_difference": 19.3, "mean_absolute_difference_as_percent_of_the_mean_size": 35.8, "mean_absolute_difference_in_changes_between_members_as_percent_of_their_mean_size": 114.8}}}, {"quantity": "the free energy of the whole reaction with the neutral reagent, between separate molecules with no explicit water at 25 °C, in kJ/mol", "methods_and_checks": ["Each cluster is a free molecule, whose name gives the bond that breaks after a dash, or as atoms 1 and 2 of its SMILES, and one step's rate isn't a film's etch rate. The functionals' values are def2-TZVPD single points by PySCF 2.15.1, in SMD water unless another continuum is named, on B3LYP-D4's structures, which a learned potential proposed, and with B3LYP-D4's vibrations. Any CCSD(T) is Psi4 1.11's DLPNO, with MP2's correction to the basis limit and ωB97M-V's solvation. The separate reactants are the cluster alone, and the etchant with its waters, each at 1 mol/L but for water, which is pure.", "Against eight measured equilibria, ωB97M-V's net reactions are 28 kJ/mol (109%) too favourable for the four in which HF replaces a borate's OH, and 6 (47%) off on average for the rest.", "Against the NBS tables (Wagman et al., J. Phys. Chem. Ref. Data 11, Suppl. 2, 1982), ωB97M-V in SMD hydrates a lone HF 14 kJ/mol (43%) too weakly, and a water 4 kJ/mol (16%) too strongly, which by itself makes the side with HF too high."], "members": [{"member": "SiF₃–OSiH₃", "ωB97M-V": -10.3, "PBE0-D3(BJ)": -9.0, "r²SCAN-D4": -14.7, "LC-ωPBE-D3(BJ)": -5.9, "CCSD(T)": -10.4, "ωB97M-V in C-PCM": -7.1}, {"member": "Si(OSiH₃)F₂–OSiH₃", "ωB97M-V": -13.7, "PBE0-D3(BJ)": -11.6, "r²SCAN-D4": -17.3, "LC-ωPBE-D3(BJ)": -9.1, "CCSD(T)": -13.4, "ωB97M-V in C-PCM": -10.6}], "agreement": {"margin": 4.0, "all methods": {"on_each_member's_sign": {"agree": 2, "disagree": 0}, "on_each_pair's_order": {"agree": 0, "disagree": 0, "too_close_to_tell": 1}}, "PBE0-D3(BJ) against ωB97M-V": {"on_each_member's_sign": {"agree": 2, "disagree": 0}, "on_each_pair's_order": {"agree": 0, "disagree": 0, "too_close_to_tell": 1}, "mean_difference": 1.7, "mean_absolute_difference_as_percent_of_the_mean_size": 14.2, "mean_absolute_difference_in_changes_between_members_as_percent_of_their_mean_size": null}, "r²SCAN-D4 against ωB97M-V": {"on_each_member's_sign": {"agree": 2, "disagree": 0}, "on_each_pair's_order": {"agree": 0, "disagree": 0, "too_close_to_tell": 1}, "mean_difference": -4.0, "mean_absolute_difference_as_percent_of_the_mean_size": 33.3, "mean_absolute_difference_in_changes_between_members_as_percent_of_their_mean_size": null}, "LC-ωPBE-D3(BJ) against ωB97M-V": {"on_each_member's_sign": {"agree": 2, "disagree": 0}, "on_each_pair's_order": {"agree": 0, "disagree": 0, "too_close_to_tell": 1}, "mean_difference": 4.5, "mean_absolute_difference_as_percent_of_the_mean_size": 37.5, "mean_absolute_difference_in_changes_between_members_as_percent_of_their_mean_size": null}, "CCSD(T) against ωB97M-V": {"on_each_member's_sign": {"agree": 2, "disagree": 0}, "on_each_pair's_order": {"agree": 0, "disagree": 0, "too_close_to_tell": 1}, "mean_difference": 0.1, "mean_absolute_difference_as_percent_of_the_mean_size": 1.7, "mean_absolute_difference_in_changes_between_members_as_percent_of_their_mean_size": null}, "ωB97M-V in C-PCM against ωB97M-V": {"on_each_member's_sign": {"agree": 2, "disagree": 0}, "on_each_pair's_order": {"agree": 0, "disagree": 0, "too_close_to_tell": 1}, "mean_difference": 3.15, "mean_absolute_difference_as_percent_of_the_mean_size": 26.3, "mean_absolute_difference_in_changes_between_members_as_percent_of_their_mean_size": null}}}]}